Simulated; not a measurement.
{"formula": "CaAl2O4", "space_group": "P6_3", "property": "effective masses", "method": {"name": "r²SCAN without spin–orbit coupling or phonons, as the bare bands' conductivity masses, averaged over each edge's carriers at 300 K", "program": "The DFT code and BoltzTraP2 26.3.1"}, "notes": ["A carrier's mass is the harmonic mean over directions.", "The distance to the next band is the least at one k-point, among the states within 0.1 eV of the edge.", "The remaining notes are on the crystal's structure and ground state.", "A real form can lie above another if it is made at high pressure or temperature. DFT can also misrank two forms, as r²SCAN puts rutile above anatase, and hcp Co above bcc.", "The gap in r²SCAN is typically 20 to 30% too narrow, by our tests."], "caution": "Some of these results are doubtful; see the notes after them.", "values": {"electron_mass_mₑ": 0.45, "electron_masses_by_direction_mₑ": {"in the ab plane": 0.45, "along c": 0.46}, "electron_density_of_states_mass_mₑ": 0.45, "effective_density_of_conduction_states_at_300_K_per_cm3": 7.5e+18, "conduction_bottom_at": "Γ", "distance_to_the_next_conduction_band_eV": 1.95, "hole_mass_mₑ": 3.8, "hole_masses_by_direction_mₑ": {"in the ab plane": 7.0, "along c": 2.0}, "hole_density_of_states_mass_mₑ": 3.7, "effective_density_of_valence_states_at_300_K_per_cm3": 1.8e+20, "valence_top_at": "Γ", "distance_to_the_next_valence_band_eV": 0.03}, "structure": {"cell": {"a": 8.743, "c": 8.096}, "sites": [["Ca", "2a", 0, 0, 0], ["Ca", "2b", "1/3", "2/3", 0.0032], ["Ca", "2b", "1/3", "2/3", 0.5707], ["Al", "6c", 0.0207, 0.3393, 0.7051], ["Al", "6c", 0.0278, 0.3419, 0.3118], ["O", "6c", 0.0985, 0.5531, 0.7871], ["O", "6c", 0.111, 0.2244, 0.8034], ["O", "6c", 0.1214, 0.3836, 0.5093], ["O", "6c", 0.2081, 0.7908, 0.177]], "relaxed_in": "r²SCAN", "starting_structure": "a calculated one from the Materials Project"}, "ground_state": {"method": "r²SCAN", "program": "dft", "energy_above_hull_meV_per_atom": 20, "magnetic_order": "none"}, "notes_on_the_results": {"notes": ["The remaining notes are on the crystal's structure and ground state.", "The crystal lies 20 meV per atom above another structure of this formula, one from the Materials Project in space group P2_1/m."], "on_the_method": {"known_error": "We have no test on bands as narrow as its holes', whose masses depend strongly on the functional, and whose real carriers often hop as small polarons, while in our tests the electrons' masses of 12 semiconductors were 8% off HSE06's."}}, "run_times": {"this_property": ["r²SCAN single point with band energies, 5 runs (42 atoms, 3×3×3 k-mesh): from 15 s (bands at 15 k-points) to 2.3 min (bands at 98 k-points) on 16 vCPUs, summing to 7.3 min.", "BoltzTraP2, band interpolation and Boltzmann transport (42 atoms, 10 bands, 163 irreducible k-points): 4 s on 4 vCPUs (AMD EPYC).", "Together these used 1.9 vCPU-hours."]}}